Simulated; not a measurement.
{"formula": "Cs2PtI6", "space_group": "Fm-3m", "property": "Seebeck coefficient against doping and temperature", "of": {"carriers": "holes"}, "method": {"name": "Boltzmann equation at a constant relaxation time, on r²SCAN's bands with spin–orbit coupling and without rVV10", "program": "The DFT code and BoltzTraP2 26.3.1", "known_error": "In our tests on 18 doped crystals with gaps under 1 eV in r²SCAN, it missed 76 measured coefficients by 24 μV/K in the median, and nine in ten by under 100."}, "notes": ["BoltzTraP2 interpolated the bands from 61 k-points that symmetry leaves distinct, and misses further points near the edges by about 1 meV.", "The undoped values hang on the gap, and the coefficient above all on the assumption that electrons and holes have the same relaxation time. At 300 K they hold only for a perfect crystal, since a real one's defects can outnumber so few carriers.", "Each mass is that of one parabolic band with as many holes and the same conductivity or Seebeck coefficient. Those are of the holes alone, and count the undoped crystal's own among them.", "While one sign of carrier conducts, the coefficient depends on how the relaxation time changes with energy, and not on its length. The second set of values has scattering in proportion to the density of states, which in doped crystals missed measurements by more, nearly always falling short, and sometimes had the wrong sign.", "Doping only moves the Fermi level in the static crystal's bands, which is crude at 10²¹ per cm³. Phonon drag and polarons are left out, and whether the crystal can be so doped or so heated isn't calculated."], "caution": "Some of these results are doubtful; see the notes after them.", "values": {"net_doping_per_cm3": [1e+18, 1e+19, 1e+20, 1e+21], "seebeck_coefficient_microvolt_per_K": {"300 K": [570, 374, 191, 85], "600 K": [-8, 464, 303, 144], "900 K": [-191, -37, 331, 178]}, "seebeck_coefficient_with_scattering_by_density_of_states_microvolt_per_K": {"300 K": [502, 306, 124, 10], "600 K": [-350, 300, 210, 60], "900 K": [-311, -285, 160, 103]}, "conductivity_over_relaxation_time_1e18_per_ohm_m_s": {"300 K": [0.024, 0.24, 2.3, 18], "600 K": [0.061, 0.2, 1.9, 16], "900 K": [0.66, 0.57, 1.6, 14]}, "undoped_seebeck_coefficient_microvolt_per_K": {"300 K": -441, "600 K": -268, "900 K": -205}, "undoped_seebeck_coefficient_with_scattering_by_density_of_states_microvolt_per_K": {"300 K": -742, "600 K": -431, "900 K": -312}, "undoped_conductivity_over_relaxation_time_1e18_per_ohm_m_s": {"300 K": 0.00019, "600 K": 0.072, "900 K": 0.68}, "undoped_carriers_of_each_sign_per_cm3": {"300 K": 2000000000000000.0, "600 K": 8.7e+17, "900 K": 9.4e+18}, "fermi_level_below_the_valence_band_top_eV": {"300 K": [-0.11, -0.04, 0.03, 0.15], "600 K": [-0.26, -0.16, -0.04, 0.12], "900 K": [-0.31, -0.27, -0.13, 0.08]}, "conductivity_mass_in_electron_masses": {"300 K": [1.2, 1.2, 1.2, 1.6], "600 K": [1.5, 1.5, 1.5, 1.8], "900 K": [1.8, 1.8, 1.8, 2.1]}, "seebeck_mass_in_electron_masses": {"300 K": [1.8, 1.8, 1.9, 3.0], "600 K": [2.4, 2.4, 2.4, 2.9], "900 K": [2.6, 2.6, 2.6, 2.6]}, "highest_power_factor_over_relaxation_time_1e10_W_per_m_K2_s": {"300 K": 13, "600 K": 33, "900 K": 43}, "doping_at_that_power_factor_per_cm3": {"300 K": 1e+21, "600 K": 1e+21, "900 K": 1e+21}, "seebeck_coefficient_at_that_power_factor_microvolt_per_K": {"300 K": 85, "600 K": 144, "900 K": 178}, "with_a_coefficient_of_at_least_100_microvolt_per_K": {"highest_power_factor_over_relaxation_time_1e10_W_per_m_K2_s": {"300 K": 11}, "doping_at_that_power_factor_per_cm3": {"300 K": 6e+20}, "seebeck_coefficient_at_that_power_factor_microvolt_per_K": {"300 K": 100}}, "gap_of_these_bands_eV": 0.5}, "structure": {"cell": {"a": 11.329}, "sites": [["Cs", "8c", 0.25, 0.25, 0.25], ["Pt", "4a", 0, 0, 0], ["I", "24e", 0.2378, 0, 0]], "relaxed_in": "r²SCAN+rVV10", "starting_structure": "a measured one from the Crystallography Open Database"}, "ground_state": {"method": "r²SCAN+rVV10", "program": "dft", "energy_above_hull_meV_per_atom": 0, "magnetic_order": "none"}, "notes_on_the_results": {"notes": ["The undoped crystal's own electrons and holes change the coefficient by 10 μV/K or more up to 10¹⁹ per cm³ at 600 K and up to 10²⁰ at 900 K, and the second set's often at heavier doping and lower temperature too. Those values, of which some even have their sign reversed, hang on the gap, and on giving electrons and holes the same relaxation time. r²SCAN usually makes a gap too narrow. HSE06 gives these bands a gap of 1.04 eV.", "The bands have a gap of 0.50 eV, against a gap of 0.59 eV without spin–orbit coupling.", "Within 0.3 eV of their top, the valence bands have maxima at Γ (one valley, shared by 2 bands) and at Γ (one valley, shared by 2 bands, 0.14 eV lower).", "The highest power factor is sought among the dopings of 10¹⁷ to 10²¹ per cm³ that give the coefficient the carriers' own sign, and leave the Fermi level within 0.5 eV of the gap. At 300, 600 and 900 K it is still rising at one of those limits. At 300 K its coefficient is under 100 μV/K in size, so the carriers' own conduction of heat would leave a poor thermoelectric.", "The remaining notes are on the crystal's structure and ground state.", "Learned potentials relaxed some other structures of this formula and put them higher, and DFT didn't calculate them, so one may still be lower.", "In our tests on compounds of Rh, Ir, Pd, Pt or Au with oxygen or a halogen, so narrow a gap in r²SCAN+rVV10 was typically 45 to 65% narrower than HSE06's, which may itself be too wide."]}, "run_times": {"this_property": ["r²SCAN single point, 2 runs (9 atoms): 7 s (3×3×3 k-mesh) and 10 s (5×5×5 k-mesh) on 4 vCPUs (AMD EPYC).", "r²SCAN single point with band energies, 3 runs (9 atoms, 4×4×4 k-mesh): from 11 s (bands at 11 k-points) to 18 s (bands at 33 k-points) on 4 vCPUs (AMD EPYC), summing to 41 s.", "r²SCAN+SOC single point with band energies, 3 runs (9 atoms, 4×4×4 k-mesh): from 10 s (bands at 10 k-points) to 21 s (bands at 57 k-points) on 16 vCPUs (AMD EPYC), summing to 45 s.", "BoltzTraP2, band interpolation and Boltzmann transport (9 atoms, 9 bands, 61 irreducible k-points): 5 s on 4 vCPUs (AMD EPYC).", "BoltzTraP2, band interpolation and search for valleys (9 atoms, 9 bands, 61 irreducible k-points): 3 s on 4 vCPUs (AMD EPYC).", "Together these used 16 vCPU-minutes."]}}